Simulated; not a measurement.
{"formula": "FeCl2", "space_group": "C2/m", "property": "magnetic ground state among collinear orders", "method": {"name": "r²SCAN+U+rVV10 (U = 2.5 eV on Fe)", "program": "dft", "known_error": "On oxides and halides with a U in our tests, it told rightly whether a magnet has a net moment or is an antiferromagnet in 158 of 184, missed measured ordered moments by 0.3 μB on average, and gave an order to 10 of 11 that really have none. Its competing phases and elements may have used one too. Put on one zero, their energies agreed within 0.13 meV per atom in nine of ten, but about one magnetic run in fifty ended in another state."}, "notes": ["The moments are spins alone, and a site's is that within a sphere whose radius is about 0.4 of its atom's shortest bond.", "In our tests on five chlorides and bromides, the gap in r²SCAN with a U was up to 1.5 eV too narrow.", "With a U, an order of the d orbitals can distort a crystal far more than it really does."], "caution": "Some of these results are doubtful; see the notes after them.", "structure": {"cell": {"a": 6.283, "b": 3.543, "c": 5.809, "beta": 90.01}, "sites": [["Fe", "2a", 0, 0, 0], ["Cl", "4i", 0.3343, 0, 0.7622]], "relaxed_in": "r²SCAN+U+rVV10 (U = 2.5 eV on Fe)", "starting_structure": "a calculated one from the Materials Project"}, "values": {"magnetic_order": "antiferromagnetic", "kind_of_order_is_decided_in_this_method": true, "net_moment_μB_per_formula_unit": 0.0, "site_moments_μB": {"Fe": [3.62, -3.62], "Cl": [0.09, -0.09]}, "list_of_orders": [{"order": "the ground state's order (spins opposed in none of the Fe–Fe pairs at 3.54 Å, none at 3.61 Å, all at 5.81 Å and none at 6.28 Å)", "energy_meV_per_magnetic_atom": -0.7}, {"order": "parallel spins", "energy_meV_per_magnetic_atom": 0}, {"order": "spins opposed in all of the Fe–Fe pairs at 3.54 Å, half at 3.61 Å, all at 5.81 Å and none at 6.28 Å", "energy_meV_per_magnetic_atom": 1.8}, {"order": "spins opposed in none of the Fe–Fe pairs at 3.54 Å, half at 3.61 Å, none at 5.81 Å and all at 6.28 Å", "energy_meV_per_magnetic_atom": 1.8}]}, "measured": ["Measured on FeCl2 (R-3m): saturation moment per atom 1.467 μB (single crystal, in a saturating field, 4.2 K, saturation magnetisation above the metamagnetic transition)."], "ground_state": {"method": "r²SCAN+U+rVV10", "program": "dft", "energy_above_hull_meV_per_atom": 0}, "notes_on_the_results": {"notes": ["By their coarse meshes of k-points, the list's energies can be several meV off.", "The crystal's relaxation began in space group P-3m1 with 3 atoms in the primitive cell, and didn't keep that symmetry.", "Learned potentials relaxed some other structures of this formula and put them higher, and DFT didn't calculate them, so one may still be lower.", "Spins are parallel out to 3.61 Å, and opposed in all of the Fe–Fe pairs at 5.81 Å and in none at 6.17 Å. The spins form alternating (001) layers, 5.8 Å apart.", "This is the lowest state found from ten collinear starts. The list's distances and energies, per Fe, are from rougher runs with fewer k-points, on the structure relaxed from parallel spins. With the two compared states relaxed and with the full k-points, this state lies 0.7 meV per Fe below parallel spins. The list leaves out further states, from +1.9 up.", "The electrons with a U may settle in several states, and this is the lowest that a search found in this cell. The orbitals with a U have less symmetry than the starting structure, and the atoms were free to follow. A run that starts from free atoms' orbitals, with high parallel spins, ends instead in a metal. Before DFT's relaxation, which may have begun from a structure that a learned potential had relaxed, that lies 207 meV per atom above the lowest state that a search of the orbitals finds."]}}